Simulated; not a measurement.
{"formula": "La4N2Se3", "space_group": "C2/c", "property": "band gap under pressure", "method": {"name": "r²SCAN+rVV10, from cells of slightly less and more volume with the shape and atoms relaxed, at 0 K", "program": "dft", "known_error": "In our tests of r²SCAN on nine mostly stiff crystals without moments, the gap's dE/d ln V was on average 1.0 eV from the measured one and its dE/dP 7 meV per GPa, though a soft crystal's error per GPa can be many times that."}, "notes": ["The remaining notes are on the crystal's structure and ground state.", "The gap in r²SCAN+rVV10 is typically 20 to 30% too narrow, by our tests."], "caution": "Some of these results are doubtful; see the notes after them.", "values": {"gap_slope_with_pressure_meV_per_GPa": -12.5, "gap_slope_with_log_volume_eV": 0.83, "least_direct_gap_slope_with_log_volume_eV": 0.95, "hydrostatic_bulk_modulus_GPa": 66.5}, "structure": {"cell": {"a": 13.347, "b": 10.342, "c": 6.57, "beta": 89.96}, "sites": [["La", "8f", 0.1255, 0.1816, 0.0295], ["La", "8f", 0.1647, 0.422, 0.5741], ["N", "8f", 0.2058, 0.3745, 0.9164], ["Se", "4e", 0, 0.4031, 0.25], ["Se", "8f", 0.1162, 0.1308, 0.5356]], "relaxed_in": "r²SCAN+rVV10", "starting_structure": "a calculated one from the Materials Project"}, "ground_state": {"method": "r²SCAN+rVV10", "program": "dft", "energy_above_hull_meV_per_atom": 0, "band_gap_eV": 1.88, "magnetic_order": "none"}, "notes_on_the_results": {"notes": ["With 2% less and more volume (steps of 0.02 in ln V), and the shape and atoms relaxed, the pressure changes by +1.39 and −1.27 GPa, which is a bulk modulus of 66.5 GPa. Each 1% of volume changes a by 0.26%, b by 0.25% and c by 0.49%, and the angles too.", "The r²SCAN+rVV10 gap changes by −16 meV when squeezed and by +17 meV when stretched, so dE/d ln V is 0.83 eV and dE/dP is −12.5 meV per GPa.", "The least direct gap changes by −19 meV when squeezed and by +20 meV when stretched, so its dE/d ln V is 0.95 eV and its dE/dP is −14.3 meV per GPa.", "A slope of under 1 eV in the volume is within the method's error, so even its sign is unsure."]}, "run_times": {"this_property": ["r²SCAN+rVV10 relaxation in a fixed cell, 7 runs (18 atoms, 90 k-points): from 23 s (3 steps) to 42 s (5 steps) on 16 vCPUs (AMD EPYC), summing to 3.6 min.", "r²SCAN+rVV10 single point with band energies, 3 runs (18 atoms, 24 k-points, bands at 34 k-points): 8 to 14 s each on 16 vCPUs (AMD EPYC), summing to 36 s.", "Together these used 68 vCPU-minutes."]}}